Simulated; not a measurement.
{"formula": "BaCa2Mg2", "space_group": "P4/mbm", "property": "orbital make-up of the electronic states", "method": {"name": "r²SCAN, with Löwdin's projections of the states", "program": "our DFT code", "known_error": "In our tests on 61 crystals, our DFT code and VASP agreed within 0.05 eV on a centre and 1 point on a share nine times in ten, but another choice of orbitals often changes a share by 10 to 60% of itself, and typically moves a centre by 0.1 eV, or by 0.3 for an early metal's d and 0.7 for a metal's p."}, "notes": ["Our DFT code projects the states on free atoms' orbitals, made orthogonal by Löwdin's method, and our own script averages over energy, so counts and shares are approximate.", "A shell's centre is the mean energy of the middle 80% of its filled states, over all its element's atoms, and its marks are the means around their 10% and 90% points. Its count includes its share of the bonds, so a formally empty shell has one too.", "Energies are from the Fermi level, and states are counted down to −17 eV. A shell may have gaps between its marks, so its centre is a mean and needn't be a level. Weight in a distant band can pull a mark far out, and the centre too.", "Densities of states are of both spins, and are converged to about 5%, except beside narrow peaks and in dips. Those at the Fermi level are averaged over about 0.1 eV, so beside a steep edge they take in its tail.", "The rest of the states lies in shells that aren't named, such as most elements' outer s, or in no orbital, as between the atoms. Most metals' empty p shells aren't projected on, so their neighbours' counts and shares take in part of that weight.", "The empty d shells of Ba and Ca are projected on for the shares, and not for the counts.", "The d shells of Ba and Ca are wide enough to take in part of the neighbours' states, so their weight at the Fermi level can be too high.", "These states are calculated without spin–orbit coupling, which would split Ba 5p."], "values": {"filled_shells": {"Ba 5p": {"electrons_per_atom": 6.0, "centre_eV": -14.39, "lower_mark_eV": -14.8, "upper_mark_eV": -14.2}}, "states_at_the_fermi_level_per_eV_per_atom": 0.9, "mean_states_per_eV_per_atom_in_ranges_from_the_fermi_level": {"−1.5 to 0 eV": 0.71, "−0.3 to 0 eV": 1.08, "0 to 0.3 eV": 0.59, "0 to 1.5 eV": 0.81}, "shares_at_the_fermi_level_percent": {"Ca 3d": 40, "Ba 5d": 25, "the rest": 36}, "states_at_the_fermi_level_per_eV_per_atom_of_its_element": {"Ba 5d": 1.1, "Ca 3d": 0.89}}, "structure": {"cell": {"a": 9.867, "c": 3.75}, "sites": [["Ba", "2a", 0, 0, 0], ["Ca", "4g", 0.129, 0.629, 0], ["Mg", "4h", 0.3352, 0.8352, 0.5]], "relaxed_in": "r²SCAN", "starting_structure": "a calculated one from the Alexandria database"}, "ground_state": {"method": "r²SCAN", "program": "our DFT code", "energy_above_hull_meV_per_atom": 48, "magnetic_order": "none"}, "notes_on_the_results": {"notes": ["Within 1.5 eV of the Fermi level the density of states, per eV and atom and averaged over about 0.1 eV, is highest (1.11) at −0.10 eV. It stays above half of that from −0.93 to +0.18 eV. Within 1.5 eV of the Fermi level it is lowest (0.32) at −1.45 eV."]}, "run_times": {"this_property": ["Our DFT code, r²SCAN single point with density of states, 2 runs (10 atoms, 160 k-points, 882-point k-mesh for the density of states): 26 to 30 s each on 16 vCPUs (Intel Xeon).", "Of these, the runs added for the analysis of the shells (methods run: r²SCAN) used 6.9 vCPU-minutes.", "Of these, the runs added for the analysis of the Fermi level (methods run: r²SCAN) used 8.0 vCPU-minutes.", "A calculation may also rest on runs that weren't added for it."]}}